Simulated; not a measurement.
{"formula": "Hf3Zr3FeSn2", "space_group": "P-62m", "property": "plasma frequency and Fermi velocity", "method": {"name": "r²SCAN", "program": "The DFT code and BoltzTraP2 26.3.1", "known_error": "In our tests on 28 metals, its plasma frequencies missed the measured ones by 13% in the median and were mostly too high, most of all in the magnets Fe and FeSn, at 1.7 and 2.6 times the measured."}, "notes": ["BoltzTraP2 interpolated the bands from 120 irreducible k-points. The sums over the Fermi surface are at 300 K, without spin–orbit coupling. The plasma frequency is Drude's, unscreened. All electrons are taken to have one mean free path λ, which isn't calculated. Correlations that make electrons heavier are left out.", "These are the figures of the magnetic order that is given, and can change much with that order.", "The remaining notes are on the crystal's structure and ground state.", "r²SCAN puts the magnetic metals Cr, Fe and Co too low in energy beside many of their compounds, so one that has been made can seem unstable, most of all where that element is among its competing phases.", "r²SCAN can give a metal moments that are too large, or that the real one lacks, and can choose the wrong order."], "caution": "The crystal's structure or ground state is in some doubt; see the notes after the results.", "values": {"plasma_frequency_eV": 3.68, "rms_fermi_velocity_1e5_m_per_s": 3.66, "resistivity_times_mean_free_path_1e-16_ohm_m2": 14.6, "lowest_plasma_frequency_eV": 2.12, "highest_plasma_frequency_eV": 5.62, "resistivity_times_mean_free_path_along_best_axis_1e-16_ohm_m2": 6.98, "resistivity_times_mean_free_path_along_worst_axis_1e-16_ohm_m2": 32.0, "spin_polarisation_of_current_percent": 10}, "structure": {"cell": {"a": 7.998, "c": 3.428}, "sites": [["Hf", "3f", 0.3878, 0, 0], ["Zr", "3g", 0.7542, 0, 0.5], ["Fe", "1a", 0, 0, 0], ["Sn", "2d", "1/3", "2/3", 0.5]], "relaxed_in": "r²SCAN", "starting_structure": "a calculated one from the Open Quantum Materials Database"}, "ground_state": {"method": "r²SCAN", "program": "dft", "energy_above_hull_meV_per_atom": 92, "magnetic_order": "ferromagnetic", "kind_of_order_is_decided_in_this_method": false}, "notes_on_the_results": {"notes": ["The plasma frequency is 2.12 eV in the ab plane and 5.62 along c, with a root mean square of 3.68.", "The resistivity times λ is 32.0 × 10⁻¹⁶ Ω m² in the ab plane and 6.98 along c, with a harmonic mean of 14.6.", "The mean plasma frequency is 2.74 eV for the majority spin and 2.46 eV for the minority spin, which add in squares. In these sums the two spins have 0.35 and 0.47 states per eV and atom, with root-mean-square velocities of 4.18 and 3.22 × 10⁵ m/s. With one relaxation time, the current's spin polarisation is 10%, in favour of the majority spin.", "The remaining notes are on the crystal's structure and ground state.", "The magnetic order is undecided, since the lowest states are too close to rank with confidence."]}, "run_times": {"this_property": ["r²SCAN single point with band energies, 3 runs (9 atoms, 540 k-points, spin-polarised): from 38 s (bands at 56 k-points) to 71 s (bands at 320 k-points) on 16 vCPUs (Intel Xeon), summing to 2.9 min.", "BoltzTraP2, band interpolation and Boltzmann transport, 2 runs (9 atoms, 18 bands): 6 s (56 irreducible k-points) and 7 s (120 irreducible k-points) on 4 vCPUs (AMD EPYC).", "Together these used 47 vCPU-minutes."]}}